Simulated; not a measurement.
{"formula": "Ag3MnF6", "space_group": "P2_1/c", "property": "magnetic ordering temperature, exchange couplings and magnons", "method": {"name": "r²SCAN+U (U = 1.7 eV on Mn) fit to collinear orders' energies, with a classical Monte Carlo", "program": "The DFT code and UppASD 6.0.2", "known_error": "On oxides and fluorides with a U it was mostly too low, and came within a quarter of the measured ordering temperature for 7 of 9 in our first test but only 1 of 11 in a second, where it gave 0.1 to 2 times the measured one, and it was far too high for a ferromagnetic iodide."}, "notes": ["These values belong to the calculated collinear order, which may well not be the real one, and another order would have others.", "The couplings are from the energies of collinear orders, with the relaxed crystal held. 18 runs were made, in cells of up to 40 atoms. The k-meshes have 18 to 36 points.", "The Curie–Weiss temperature is much rougher than an ordering temperature, and can have the wrong sign where couplings compete.", "A coupling's neighbours are the number of such pairs that an atom of its first site has, on average.", "With the same couplings, quantum spins S would have mean-field and Curie–Weiss temperatures (S + 1)/S times as large as these classical ones.", "With a U the couplings and magnons may still be too strong. Classical spins order too low, which can hide that in the temperature.", "The remaining notes are on the crystal's structure and ground state.", "In our tests on five chlorides and bromides, the gap in r²SCAN with a U was up to 1.5 eV too narrow. We have tested no fluoride, whose gap may be several eV too narrow.", "r²SCAN+U can choose the wrong magnetic order, or give one to a crystal that really has none."], "caution": "The crystal's structure or ground state is in some doubt; see the notes after the results.", "structure": {"cell": {"a": 5.83, "b": 6.022, "c": 9.174, "beta": 120.79}, "sites": [["Ag", "2a", 0, 0, 0], ["Ag", "4e", 0.1971, 0.0793, 0.7411], ["Mn", "2d", 0.5, 0, 0.5], ["F", "4e", 0.1453, 0.1705, 0.4401], ["F", "4e", 0.3093, 0.7342, 0.4412], ["F", "4e", 0.4145, 0.0421, 0.2748]], "relaxed_in": "r²SCAN+U (U = 1.7 eV on Mn)", "starting_structure": "a calculated one from the Alexandria database"}, "values": {"curie_temperature_K": 5.9, "mean_field_temperature_K": 8.1, "curie_weiss_temperature_K": 8.1, "model_keeps_the_order": true, "magnon_bandwidth_meV": 1.5, "spin_wave_stiffness_meV_Å2": 4.8, "exchange_stiffness_pJ_per_m": 0.06, "mean_spins_with_what_they_induce_μB": {"Mn": 4.0}, "chief_couplings": [{"pair": "Mn–Mn", "distance_Å": 5.49, "neighbours": 4, "J_meV": 0.28}, {"pair": "Mn–Mn", "distance_Å": 5.83, "neighbours": 2, "J_meV": 0.09}, {"pair": "Mn–Mn", "distance_Å": 6.02, "neighbours": 2, "J_meV": 0.31}, {"pair": "Mn–Mn", "distance_Å": 6.06, "neighbours": 4, "J_meV": 0.0}, {"pair": "Mn–Mn", "distance_Å": 7.96, "neighbours": 2, "J_meV": -0.01}, {"pair": "Mn–Mn", "distance_Å": 8.38, "neighbours": 2, "J_meV": 0.09}]}, "ground_state": {"method": "r²SCAN+U", "program": "dft", "energy_above_hull_meV_per_atom": 8, "magnetic_order": "ferromagnetic", "kind_of_order_is_decided_in_this_method": false}, "notes_on_the_results": {"notes": ["They are fitted to E = −Σ J e·e over pairs of unit vectors, so a positive J favours parallel spins. There are 7 couplings, out to 9.2 Å, which take in those of longer bonds. Of the couplings, 1 is too small to tell from none, and taken as none. The fit has no separate term for one bond within that reach, at 8.38 Å, so its coupling is either missing or taken in by others. The fit misses the energies by 0.00 meV per spin, where those energies span 1.5 meV per spin.", "All of one atom's couplings add up to: Mn +2.09 meV.", "In the model this order is stable against every small turn, so no spiral, canting or other order lies lower.", "The magnons are from linear spin-wave theory without anisotropy. Their stiffness is the geometric mean of three principal values that run from 1.6 to 9.8 meV Å².", "The remaining notes are on the crystal's structure and ground state.", "The magnetic order is undecided, since the lowest states are too close to rank with confidence.", "The gap depends on the order: in r²SCAN+U and on the same k-points, another state, with opposed spins and no net moment, has a gap that is 0.23 eV wider."]}, "run_times": {"this_property": ["r²SCAN+U single point, 17 runs (spin-polarised): from 13 s (20 atoms, 36 k-points) to 33 s (40 atoms, 24 k-points) on 16 vCPUs (AMD EPYC), summing to 6.5 min.", "r²SCAN+U single point (20 atoms, 36 k-points, spin-polarised): 22 s on 4 vCPUs (AMD EPYC).", "UppASD, classical Heisenberg Monte Carlo temperature scan with the model's ground state and spin waves (2 spins and 16 couplings per cell, supercells of some thousands of spins): 41 s on 16 vCPUs (AMD EPYC).", "Together these used 1.9 vCPU-hours."]}}